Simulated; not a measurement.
{"formula": "InGaF4", "space_group": "C2/c", "property": "refractive index and optical absorption", "method": {"name": "r²SCAN by independent particles, moved to HSE06's gap, without excitons, local fields, phonons or spin–orbit coupling", "program": "dft", "known_error": "In our tests on 54 crystals with direct gaps over 1.2 eV, it missed the refractive index measured below the gap by 3% on average, while Abbe numbers were about a quarter too high, and absorption near the edge was often only half the measured."}, "notes": ["The onsets share the error of HSE06's gap. In our tests on 31 oxides and halides of Zn, Cd, Ga, In, Ge, Sn or Sb, HSE06's gap was nearly always narrower than the measured one, by 0.55 eV on average.", "Coordinates of k are in the reciprocal axes of the conventional cell.", "The remaining notes are on the crystal's structure and ground state.", "The gap of a halide in r²SCAN is typically 25 to 35% too narrow, by our tests."], "values": {"refractive_index_at_long_wavelengths": 1.76, "electronic_permittivity": 3.09, "refractive_index_at_589_nm": 1.82, "refractive_index_at_589_nm_by_polarisation": {"nearly perpendicular to the bc plane": 1.73, "at 4° from c": 1.86, "along b": 1.88}, "birefringence_at_long_wavelengths": 0.106, "birefringence_at_589_nm": 0.145, "abbe_number": 16, "onset_of_direct_absorption_at_1_per_μm_eV": 3.9, "onset_above_band_gap_eV": 0.36, "onset_of_direct_absorption_at_10_per_μm_eV": 4.32, "direct_absorption_at_589_nm_per_μm": 0, "efficiency_of_an_ideal_solar_cell_0.5_μm_thick_by_direct_absorption_percent": 0.1}, "structure": {"cell": {"a": 7.802, "b": 10.678, "c": 4.916, "beta": 113.86}, "sites": [["In", "4e", 0, 0.1474, 0.25], ["Ga", "4e", 0, 0.5815, 0.25], ["F", "8f", 0.1476, 0.2995, 0.6795], ["F", "8f", 0.1454, 0.448, 0.1632]], "relaxed_in": "r²SCAN", "starting_structure": "a calculated one from the Alexandria database"}, "ground_state": {"method": "r²SCAN", "program": "dft", "energy_above_hull_meV_per_atom": 31, "magnetic_order": "none"}, "notes_on_the_results": {"notes": ["Every transition is moved up by 0.61 eV, which makes the least direct gap 3.89 eV, as in HSE06. The band gap in HSE06 is 3.54 eV, and without phonons nothing is absorbed between the two.", "The transition across r²SCAN's least direct gap, at a point near k = (0.36, 0, 0.02), is allowed: its Kane energy 2|p|²/m is 1.69 eV, as a mean over polarisations.", "Some polarisation reaches 1 per μm at 3.89 eV, and at 4.38 eV all of them do, a spread of 0.49 eV. The first polarisation lies along b and the last nearly perpendicular to the bc plane, 90° apart.", "Up to 11 eV, the mean ε₂, smoothed by 0.1 eV, has peaks of 6.0 at 5.1 eV, 1.8 at 6.4 eV and 1.9 at 8.6 eV.", "The remaining notes are on the crystal's structure and ground state.", "Another structure of this formula, one from OQMD in space group C2/c too but with its atoms arranged differently, lies 31 meV per atom below the crystal."]}, "run_times": {"this_property": ["HSE06 single point with band energies (12 atoms, 75 k-points, bands at 5 k-points): 22 s on 16 vCPUs (AMD EPYC).", "r²SCAN single point with independent-particle optics (12 atoms, 96 k-points, 48-point k-mesh for the optics, 94 bands, k·p interpolation between the k-points): 41 s on 4 vCPUs (AMD EPYC).", "r²SCAN single point with independent-particle optics (12 atoms, 96 k-points, 1 k-point for the optics, 21 empty bands): 15 s on 4 vCPUs (AMD EPYC).", "Together these used 9.6 vCPU-minutes."]}}